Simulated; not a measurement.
{"conductor": "Hf (hcp)", "boundary": "(11-27)[1-100] symmetric tilt boundary", "disorientation_deg": 49, "series": ["The resistance of grain boundaries in Hf (hcp): symmetric tilt about [1-100]", "The resistance of the (11-27)[1-100] symmetric tilt boundary in hcp conductors"], "method": "Landauer transmission at zero bias between two semi-infinite perfect crystals, from plane-wave PAW DFT in our DFT code, in r²SCAN, PBEsol, LAK (the meta-GGA of Lebeda, Aschebrock and Kümmel) and PBEsol+SOC (with spin–orbit coupling), all on one structure. The junction's potential comes from a slab of 165 atoms, with about 15 Å or more of each crystal, k-points that span 38 Å or more, a Gaussian smearing of 0.1 eV and no search for lower electronic states. Each crystal's potential comes from a bulk run of its own. The plane waves fade out smoothly around 330 eV in r²SCAN, 300 eV in PBEsol, 570 eV in LAK and 300 eV in PBEsol+SOC. The conductance per area, G, is averaged over the electrons' energies at 300 K, with the atoms at rest, and is summed over 559 inequivalent k-points in r²SCAN, which the program refined. With G₁ and G₂ the perfect crystals' ballistic conductances, the specific resistance is 1/G − (1/G₁ + 1/G₂)/2, a formula that takes the arriving electrons' directions to be randomised. 1 fΩ m² is 10⁻¹⁵ Ω m². In r²SCAN, PBEsol, LAK and PBEsol+SOC we left out the program's second self-consistent run, at 300 K and on refined k-points.", "structure_found_by": "The clean boundary is flat, ordered and at 0 K. 1,239 trials on interatomic potentials, ranked by the learned potential PET-MAD, proposed its forms. r²SCAN relaxed the best in a periodic bicrystal, whose boundaries are about 12 Å apart, and this is the lowest that ended soundly, or the simplest that ties with it. It was then set between two perfect crystals at r²SCAN's lattice, which were held at the offset of that bicrystal's grains, and r²SCAN relaxed the 24 Å between them again, in a slab with about 7 Å or more of each.", "tests": "On 15 ordered grain boundaries in 11 conductors, 25 Å of each crystal in the slab changed the resistance by at most 0.5%. Relaxing a region about 10 Å thicker around each of those boundaries changed its resistance by at most 2%. As a second code, SIESTA with TBtrans repeated 200 of our smaller ordered boundaries in PBEsol, on the same structures and by the same formula. Of those, 95 had a guest, and 183 were drawn at random. It gave no result on 2 more. Our DFT code's whole resistance differed from SIESTA's by a median 1.3%, and by at most 20%.", "lab_check": "This method missed its lab check. As a share of what measured polycrystals show for each boundary crossed, which is itself uncertain by up to twofold, the median resistance of clean coincidence boundaries was about 90% in Al, 20% in Cu and 20% in Ni. Against less certain measurements it was about 50% in Au and 80% in Mo. Aluminium's coherent twin resisted 9 times as much as in its one measurement, in each of two programs. Earlier studies by this method missed too, as real boundaries in bulk metals resisted more than the calculated ones.", "doubts": ["Some of these results are doubtful; see the notes after them."], "results": {"r²SCAN": {"specific_resistance_fOhm_m2": 2.07, "conductance_per_fOhm_m2": 0.2621, "perfect_crystal's_ballistic_conductance_per_fOhm_m2": 0.572, "percent_of_channels_reflected": 54.2, "program's_estimate_of_the_k_sum's_error_in_the_conductance_percent": 0.8}, "PBEsol": {"specific_resistance_fOhm_m2": 2.14, "conductance_per_fOhm_m2": 0.2618, "perfect_crystal's_ballistic_conductance_per_fOhm_m2": 0.594, "percent_of_channels_reflected": 56.0, "program's_estimate_of_the_k_sum's_error_in_the_conductance_percent": 0.9}, "LAK": {"specific_resistance_fOhm_m2": 2.04, "conductance_per_fOhm_m2": 0.2587, "perfect_crystal's_ballistic_conductance_per_fOhm_m2": 0.549, "percent_of_channels_reflected": 52.9, "program's_estimate_of_the_k_sum's_error_in_the_conductance_percent": 0.9}, "PBEsol+SOC": {"specific_resistance_fOhm_m2": 2.23, "conductance_per_fOhm_m2": 0.2526, "perfect_crystal's_ballistic_conductance_per_fOhm_m2": 0.577, "percent_of_channels_reflected": 56.2, "program's_estimate_of_the_k_sum's_error_in_the_conductance_percent": 0.9}}, "range_across_methods_as_percent_of_their_mean": 8.6, "resistivity_that_one_such_boundary_across_a_line_every_10_nm_would_add_uOhm_cm": {"r²SCAN": 20.7, "PBEsol": 21.4, "LAK": 20.4, "PBEsol+SOC": 22.3}, "copper_calculated_likewise": {"boundary": "Σ5 (210)[001] symmetric tilt boundary", "specific_resistance_fOhm_m2": {"r²SCAN": 0.142, "PBEsol": 0.14, "LAK": 0.146}, "this_boundary's_over_that": {"r²SCAN": 15, "PBEsol": 15, "LAK": 14}}, "the_boundary": {"about": "In r²SCAN, for the clean boundary in the periodic bicrystal. A bond joins atoms within 3.84 Å. An atom is disturbed if its neighbours lie, as a root mean square, over a tenth of the shortest bond from their places in either grain. The grains are distorted even in their middles, so the bicrystal's two boundaries interact. ", "lattice_constants_A": [3.198, 3.198, 5.047], "energy_J_m2": 0.978, "excess_volume_A3_per_A2": 0.14, "repeat's_area_A2": 68.0, "the_boundary's_plane_is": "a mirror", "disturbed_atoms_per_nm2": 25.0, "net_bonds_missing_per_nm2": 2.9, "shortest_distances_A": {"bicrystal": {"Hf–Hf": 2.76}, "bulk": {"Hf–Hf": 3.13}}}, "its_electrons": {"method": "r²SCAN", "percent_reflected_at_0.15_eV_below_the_Fermi_level_at_it_and_0.15_eV_above": [56, 53, 60]}, "structure": {"repeat_in_the_plane_A": [[5.54, 0.0, 0.0], [-2.77, 12.2796, 0.0]], "lower_crystal": {"fills_the_heights_below_A": 0.234, "vectors_A": [[5.54, 0.0, 0.0], [2.77, 12.2796, 0.0], [2.77, 1.458, 0.6572]], "atoms_A": [["Hf", -3.693, 7.808, 8.285], ["Hf", -1.847, 8.845, 5.985]]}, "atoms_between_A": [["Hf", 4.612, 2.597, 0.394], ["Hf", 0.928, 9.46, 0.72], ["Hf", 1.85, 4.051, 1.056], ["Hf", -1.84, 10.924, 1.389], ["Hf", -0.921, 5.511, 1.701], ["Hf", 3.687, 0.108, 2.032], ["Hf", 1.848, 6.963, 2.362], ["Hf", 0.924, 1.55, 2.691], ["Hf", -0.926, 8.426, 3.03], ["Hf", 3.7, 3.022, 3.368], ["Hf", 1.845, 9.892, 3.669], ["Hf", 0.904, 4.466, 4.017], ["Hf", -0.921, 11.346, 4.36], ["Hf", 3.697, 5.912, 4.661], ["Hf", 4.614, 0.519, 4.99], ["Hf", 0.951, 7.389, 5.305], ["Hf", 1.83, 1.985, 5.658], ["Hf", -1.854, 8.877, 5.986], ["Hf", 4.633, 3.451, 6.351], ["Hf", 0.937, 10.285, 6.607], ["Hf", 1.846, 4.846, 6.948], ["Hf", -1.811, 11.821, 7.342], ["Hf", -0.935, 6.396, 7.581], ["Hf", 3.648, 0.958, 7.921], ["Hf", 1.859, 7.732, 8.233], ["Hf", 1.0, 2.347, 8.722], ["Hf", -1.004, 9.379, 8.977], ["Hf", 3.589, 3.974, 9.35], ["Hf", 1.881, 10.845, 9.487], ["Hf", 0.805, 5.151, 9.768], ["Hf", -1.007, 12.242, 10.503], ["Hf", 3.918, 6.849, 10.58], ["Hf", 4.588, 1.522, 10.813], ["Hf", 0.963, 8.461, 10.924], ["Hf", 1.849, 2.738, 12.298], ["Hf", 1.718, 5.886, 12.298], ["Hf", 1.076, 11.112, 12.298], ["Hf", -0.929, 4.275, 12.298], ["Hf", -1.832, 9.633, 12.298], ["Hf", 0.963, 8.461, 13.672], ["Hf", 4.588, 1.522, 13.783], ["Hf", 3.918, 6.849, 14.016], ["Hf", -1.007, 12.242, 14.093], ["Hf", 0.805, 5.151, 14.828], ["Hf", 1.881, 10.845, 15.109], ["Hf", 3.589, 3.974, 15.246], ["Hf", -1.004, 9.379, 15.619], ["Hf", 1.0, 2.347, 15.874], ["Hf", 1.859, 7.732, 16.363], ["Hf", 3.648, 0.958, 16.675], ["Hf", -0.935, 6.396, 17.015], ["Hf", -1.811, 11.821, 17.254], ["Hf", 1.846, 4.846, 17.648], ["Hf", 0.937, 10.285, 17.989], ["Hf", 4.633, 3.451, 18.245], ["Hf", -1.854, 8.877, 18.61], ["Hf", 1.83, 1.985, 18.938], ["Hf", 0.951, 7.389, 19.29], ["Hf", 4.614, 0.519, 19.606], ["Hf", 3.697, 5.912, 19.935], ["Hf", -0.921, 11.346, 20.236], ["Hf", 0.904, 4.466, 20.579], ["Hf", 1.845, 9.892, 20.927], ["Hf", 3.7, 3.022, 21.228], ["Hf", -0.926, 8.426, 21.566], ["Hf", 0.924, 1.55, 21.905], ["Hf", 1.848, 6.963, 22.234], ["Hf", 3.687, 0.108, 22.564], ["Hf", -0.921, 5.511, 22.895], ["Hf", -1.84, 10.924, 23.207], ["Hf", 1.85, 4.051, 23.54], ["Hf", 0.928, 9.46, 23.876], ["Hf", 4.612, 2.597, 24.202]], "upper_crystal": {"fills_the_heights_above_A": 24.362, "vectors_A": [[-5.54, 0.0, 0.0], [-2.77, -12.2796, 0.0], [-2.77, -1.458, 0.6572]], "atoms_A": [["Hf", 6.463, 4.471, 20.583], ["Hf", 4.617, 3.434, 18.283]]}}, "notes_on_the_results": {"doubts": ["The bicrystal in which it was searched was distorted even in its grains' middles, so thicker grains may have another form."]}, "run_times": ["r²SCAN relaxation between two leads, in our DFT code (115 atoms): 30 s on one H100.", "r²SCAN transmission in our DFT code (165 atoms): 4,871 s on 32 vCPUs (AMD EPYC).", "PBEsol transmission in our DFT code (165 atoms): 316 s on one H100.", "LAK transmission in our DFT code (165 atoms): 379 s on one H100.", "PBEsol+SOC transmission in our DFT code (165 atoms): 1,996 s on one H100."]}